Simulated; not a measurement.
{"formula": "ZnInGaO4", "space_group": "Cmcm", "property": "point defect", "of": {"defect": "Li on Zn's site"}, "method": {"name": "r²SCAN supercell at one k-point, searched from several starting structures in PBEsol, corrected for its size, and set against HSE06's band edges", "program": "VASP 6.6.1, with our DFT code for the band edges and the permittivity, and pydefect 0.10.1 for the correction", "known_error": "Twenty-four acceptors' levels were 0.26 eV from measured ones on average, and mostly too deep, and localised holes were up to 0.8 eV too deep; formation energies were 0.5 eV off for Schottky and Frenkel pairs, nearly all in halides, and a like calculation of neutral oxygen vacancies was 0.8 eV off."}, "notes": ["Charges from +1 to −1 were calculated, in a supercell of 84 atoms whose images lie 9.8 Å apart. There, at one mean-value k-point, away from Γ, VASP relaxed seven defect structures with PBEsol, and then, with r²SCAN, the best at each charge that the defect held. A relaxation stops, often at its first step in the second functional, once it is predicted to gain under 4 meV more in the first or 8 meV in the second, and that gain is counted. One that runs out of steps may have up to 50 meV left. The size correction (after Kumagai and Oba) uses a static permittivity of 9 to 23 by axis.", "Each charge's spin was chosen in PBEsol, at a k-point that splits degenerate levels, so a higher one may be the true one. Only the nearest neighbours are listed, so longer bonds may be left out. HSE06 often makes so wide a gap too narrow, by a few tenths of an eV or, in the widest, by over 2 eV, so levels may lie further from one edge or both than is given, and one just inside the true gap may be missed. The edges' error also passes into the formation energies of charged states, and of those with a shallow or localised carrier.", "The remaining notes are on the crystal's structure and ground state.", "The gap of an oxide of Zn, Cd, In or tetravalent Sn in r²SCAN is often half the real one."], "caution": "Some of these results are doubtful; see the notes after them.", "structure": {"cell": {"a": 5.797, "b": 8.96, "c": 6.419}, "sites": [["Zn", "4c", 0, 0.3383, 0.25], ["In", "4a", 0, 0, 0], ["Ga", "4c", 0, 0.6536, 0.25], ["O", "8f", 0, 0.2367, 0.5119], ["O", "8g", 0.2389, 0.5086, 0.25]], "relaxed_in": "r²SCAN", "starting_structure": "a calculated one from the Alexandria database"}, "values": {"host_band_gap_eV": 2.74, "stable_charges": [0, -1], "further_charges_may_be_stable": true, "transition_levels": [{"charges": "0/-1", "above_valence_band_eV": 1.19, "below_conduction_band_eV": 1.55, "kind": "hole localised at the defect"}], "formation_energy_with_fermi_level_at_valence_band_top_eV": {"0": 1.31, "-1": 2.5}, "formation_energy_with_fermi_level_in_mid_gap_eV": 1.13, "growth_for_these_energies": {"favours_the_defect": "most", "chemical_potentials_from_elements_at_0_K_eV": {"Li": -2.91, "Zn": -2.17}, "in_equilibrium_with": ["the phases into which the crystal would decompose, in its place", "O₂ gas at 1000 K and 1 bar", "solid In₂O₃ from the Materials Project", "solid LiGaO₂ from the Materials Project"]}, "unpaired_electrons": {"0": 1, "-1": 0}, "capture_of_a_carrier": {"charge_before": 0, "captures": "electron", "zero_phonon_line_eV": 1.55, "relaxation_energy_eV": 1.01, "mean_phonon_energy_meV": 49, "huang_rhys_factor": 20.5, "classical_barrier_to_nonradiative_capture_eV": 0.07, "emission_peak_if_radiative_eV": null, "emission_width_at_300_K_eV": null}}, "ground_state": {"method": "r²SCAN", "program": "our DFT code", "energy_above_hull_meV_per_atom": 62, "magnetic_order": "none"}, "notes_on_the_results": {"notes": ["Aligned by the mean electrostatic potential, HSE06's valence-band top lies 0.87 eV below r²SCAN's, and its conduction-band bottom 0.28 eV above r²SCAN's, whose gap is 1.59 eV with the supercell's settings. Unless it is said below, a deep level stays put while those edges move, so its depth changes by that edge's shift.", "At the level (0/−1) the hole is localised on a single O (one with 1 Ga, 1 In and 1 Li neighbours). Its energy is taken from the orbital that it empties, in the distorted cell with that orbital filled, since r²SCAN would spread it out, and moves with the valence-band top from r²SCAN to HSE06.", "At a charge of −1, it has 4 O at 1.89 to 2.05 Å, where Zn had 4 O at 1.91 to 2.06 Å. At a charge of +1, with two unpaired electrons and 50% of the atoms' spin on two O, it has 4 O at 1.93 to 2.03 Å, where Zn had 4 O at 1.91 to 2.06 Å. At a charge of 0 the defect has the localised hole. 68% of its orbital is on one O, with 22% in all on two more O nearby. The first O's bond to Ga, of 1.80 Å, lengthens by 0.07 Å, its bond to Li, of 1.89 Å, lengthens by 0.08 Å, and its bond to In, of 2.08 Å, lengthens by 0.13 Å. Farther out, two O at 2.95 Å move most, by 0.28 Å inwards.", "These energies put the crystal 62 meV per atom above its competing phases of other formulas, so it is taken as level with them, which narrows the chemical potentials' range or fixes them.", "At a charge of 0 the defect can capture an electron from the conduction-band bottom, which frees 1.55 eV. The atoms then move, by 2.7 amu^½ Å in mass-weighted distance, and give 1.01 eV to phonons, so the emission peaks at 0.55 eV. Of that relaxation, 0.30 eV is the correction for the cell's size, mostly for the ions' polarisation beyond it. The motion and its forces are only those within the cell. By the forces that set off that motion, the phonons' mean energy is 49 meV, and so the Huang–Rhys factor is 21. That makes the band 0.52 eV wide at half its height in the cold, and 0.61 eV at 300 K. The two states' parabolas cross 0.07 eV up, which is the classical barrier to capture without light. Any error in HSE06's gap passes into these energies. Stiff modes rule the phonons' mean energy, so the Huang–Rhys factor is a lower bound. By these energies so much of what the capture frees goes to phonons that it would hardly give light, so its peak and width are only for information. In our tests in GaN, this method's emission peaks were 0.15 to 0.9 eV too low.", "At a charge of +1, but for the move of the valence-band top to HSE06's, holes are bound hardly more deeply than in the perfect crystal, if at all, and may lie on the host. So that charge isn't counted. By this method a hole also traps itself in the perfect crystal, by 0.54 eV, so no more than the rest of its depth binds it to the defect. Whether a charge more positive than 0 is stable isn't known, since that turns on an energy that this method can't give.", "These numbers aren't settled, and are only for information. With the Fermi level at the valence-band top, the formation energy came out at 0.64 eV at a charge of +1. Counted from the valence-band top, the runs put the level (+1/0) at 0.68 eV.", "O₂ is taken as no richer than at 1000 K and 1 bar, and all else is at 0 K. With the Fermi level less than 0.24 eV below the conduction-band bottom its energy is below zero, so it would form until it had pushed the Fermi level back. No growth is in equilibrium with so unstable a crystal. Its own atoms' chemical potentials are on average 0.06 eV higher than those that are used, and one element's may be several times that, which would shift the formation energies, but not the levels.", "The remaining notes are on the crystal's structure and ground state.", "Another structure of this formula, one from the Materials Project in space group R3m, lies 40 meV per atom below the crystal."]}, "run_times": {"this_property": ["Our DFT code, r²SCAN single point (14 atoms, 60 k-points): 9 s on 4 vCPUs (AMD EPYC).", "Our DFT code, HSE06 single point (14 atoms, 64 k-points): 37 s on 16 vCPUs (AMD EPYC).", "Our DFT code, r²SCAN single point with band energies (14 atoms, 180 k-points, bands at 4 k-points): 11 s on 4 vCPUs (AMD EPYC).", "Our DFT code, r²SCAN DFPT Γ-point phonons, permittivity and Born charges with their ground state (14 atoms, 96 k-points, further k-points of its own for the field's response): 45 s on 16 vCPUs (AMD EPYC).", "pydefect, finite-size charge corrections, 12 runs: 3 to 5 s each on 4 vCPUs (AMD EPYC), summing to 43 s.", "Its runs, timed or not, include those on the perfect crystal, and any on an element, but not those behind its hull of competing phases."]}}